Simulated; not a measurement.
{"film": "amorphous Ge₂As₃Se₅", "guest": "Mn", "charge": "+1", "method": "Plane-wave PAW DFT in our DFT code, at Γ, in fixed periodic cells with one added atom of the guest. Many starts were proposed by a learned potential, and r²SCAN found every structure here, with a cutoff of 330 eV, coarse grids and a held total spin. Energies are single points at those structures, with a free spin and the program's search for lower electronic states, in r²SCAN, r²SCAN+rVV10 and PBEsol at 570 eV, and in HSE06 and DD-PBE0 at 510 eV. (The cutoffs are smooth, and the program's warnings quote their upper ends, 10% higher.) Another method may prefer another site, spin or path than r²SCAN's. DD-PBE0 is PBE0 with 1/ε∞ of exact exchange, here 0.14. A full shell with a wide gap was tested for a magnetic state only in r²SCAN. There is no spin–orbit coupling, and no thermal or zero-point term. A cell's highest filled and lowest empty Kohn–Sham levels are given where they lie at the guest, shifted for its images, which can put them outside the gap.", "cells": "The film is modelled by 6 periodic cells, with no surface, which were chosen from 10 for a low energy and a wide gap. First a learned NEP potential quenched them from the melt at a median rate of about 0.5 K/ps under 0.3 GPa, and the learned PET-MAD-S 1.6 annealed those. r²SCAN, in an earlier build of our DFT code, then aged each by keeping whichever of over 100 local disturbances lowered it, and r²SCAN+rVV10 relaxed it to zero stress. This record uses 2 of them.", "check_against_measurements": "This film and charge haven't been checked. In the method's main check, which it missed, singly charged ions' barriers in SiO₂ and As₂Se₃ were about a quarter too low. Six looser comparisons were from 56% too low to 31% too high, and four disputed or doubtful measurements were missed by factors of 2 to 9.", "known_errors": "Cells' barriers scatter by a median 21% of their mean. A missed chain leaves a barrier too high, and a missed site too low. Searched twice as hard from another seed, 11 barriers under 2.8 eV moved by a mean of 7% (37% at worst). Higher ones are usually too high: 11 moved by a mean of 12% (39% at worst), mostly downwards. The RPA, at r²SCAN's structures, differed from 113 full shells' barriers by a mean of 4%, and VASP's r²SCAN from 14 barriers by 1%. In cells four times as large, 9 barriers at charge +1 moved by a mean of 1.4%, and 3 other saddles weren't found again. Real films have rarer and deeper traps, and other defects, than a few small cells do.", "film_alone": {"atoms_in_a_cell": {"As": 30, "Ge": 20, "Se": 50}, "density_g_per_cm3": 4.48, "r²SCAN_permittivity_at_Γ_as_a_median_of_three_cells": {"static": 9.21, "optical": 6.99}, "gap_at_Γ_eV": {"r²SCAN": 1.32, "r²SCAN+rVV10": 1.31, "PBEsol": 1.06, "HSE06": 1.78, "DD-PBE0": 1.85}, "flaws_summed_over_these_cells": {"As with 4 bonds": 1, "Ge with 3 bonds": 2, "Ge with 2 bonds": 2, "Se with 3 bonds": 3, "Se with 1 bonds": 2}}, "definitions": "A cell's barrier is the highest top on the lowest chain of hops found that takes the guest from its lowest site to a site at least 10 Å away, and counts from the lowest site. The search, in r²SCAN, pulled the guest from the low sites in many directions, ran elastic bands between some of them, converged the saddles that mattered, and relaxed to both sides of each. The other methods were run only at the first site and r²SCAN's one or two highest tops, so they can miss their own highest. It's that atom's own barrier, with no field and no other defect. The charge is the whole cell's, and the barrier has no correction for its images. The film's strain energy is that of its atoms as they stand, with the guest taken away, over the untouched film. Its lasting change compares the last site with the first, each emptied and relaxed. Two of the film's atoms count as bonded up to 0.33 Å over their covalent radii's sum, unless both are Si, Ge, B or P and they share two or more N, O or C neighbours. A bond is listed as broken or made only if their distance also changes by over 0.5 Å, and a metal's contacts with metals, Si or Ge aren't listed.", "this_charge's_mean_energy_over_the_stablest_at_mid-gap_eV": {"r²SCAN": 0.22, "HSE06": 0.31}, "methods_spread_percent_of_r²SCAN's": 22, "methods_agree_on_the_cells'_order": true, "rates": {"about": "log₁₀ of the rate a second of such a move, from each method's mean barrier, with an assumed prefactor of 10¹³ a second, no field, and the film and the charge unchanged. An error of 0.2 eV is 1.5 powers of ten at 400 °C.", "100 °C": {"r²SCAN": -1.3, "r²SCAN+rVV10": -1.2, "PBEsol": -2.4, "HSE06": 0.7, "DD-PBE0": -0.5, "r²SCAN's_slowest_and_fastest_cells": [-1.6, -1.0]}, "400 °C": {"r²SCAN": 5.1, "r²SCAN+rVV10": 5.1, "PBEsol": 4.5, "HSE06": 6.2, "DD-PBE0": 5.5, "r²SCAN's_slowest_and_fastest_cells": [4.9, 5.2]}}, "by_cell": {"cell 1": {"search": "237 pulls and 17 bands met 156 sites and 24 converged saddles, in 16,197 force calls, of which the last 4,394 gained little or nothing.", "r²SCAN": {"lowest_site": {"film's_bonds_changed": {"broken": {"As–Se": 3, "As–As": 1, "Ge–Se": 2}, "made": {"As–Se": 3, "Ge–Se": 2}}, "neighbours_Å": "Se 2.40, As 2.50, Se 2.58, Se 2.61, Se 2.70", "guest's_Bader_charge_e": 1.07, "cell's_moment_μB": 4.0, "guest's_Hirshfeld_moment_μB": 4.0, "lowest_empty_level": {"over_the_film's_valence_edge_eV": 0.88, "share_on_the_guest": 0.15}, "film's_strain_energy_eV": 1.32, "atoms_within_3.6_Å_of_the_guest_xyz": "Se -1.29 -0.33 -1.99; As 2.05 0.50 -1.34; Se 2.25 0.67 1.07; Se -1.87 1.38 1.18; Se -0.77 -2.06 1.56; Ge -2.76 -0.77 1.60; Ge 0.10 -2.08 -2.71"}, "highest_top": {"distance_from_the_lowest_site_Å": 3.2, "film's_bonds_changed_since_then": {"broken": {"As–Se": 1, "Ge–Se": 1}, "made": {"As–Se": 2, "Ge–Se": 1}}, "neighbours_Å": "Se 2.41, Se 2.49, Se 2.53", "guest's_Bader_charge_e": 1.12, "cell's_moment_μB": 4.0, "guest's_Hirshfeld_moment_μB": 4.52, "film's_strain_energy_eV": 1.38, "atoms_within_3.6_Å_of_the_guest_xyz": "Se -1.42 1.45 1.30; Se 1.32 0.47 -2.06; Se -0.11 -2.19 1.25; Se -2.19 -2.26 -1.53"}, "hops": [{"top_eV": 1.04, "neighbours_at_the_top_Å": "Se 2.41, Se 2.49, Se 2.53", "next_site_eV": 0.3, "neighbours_there_Å": "Se 2.39, Se 2.48, As 2.52, Se 2.62, Se 2.90, As 3.17", "guest_moves_Å": 5.4, "film's_largest_move_Å": 1.5, "lesser_sites_passed": 5}, {"top_eV": 0.8, "neighbours_at_the_top_Å": "Se 2.60, Se 2.65, Se 2.69, Se 2.80, Se 2.81, Se 2.82, As 3.09", "next_site_eV": 0.17, "neighbours_there_Å": "Se 2.49, As 2.49, Se 2.62, Se 2.62, Se 2.64", "guest_moves_Å": 4.7, "film's_largest_move_Å": 1.4, "lesser_sites_passed": 3}, {"top_eV": 0.61, "neighbours_at_the_top_Å": "As 2.49, Se 2.51, Se 2.57, Se 2.68, Se 2.75, Ge 3.02", "next_site_eV": 0.04, "neighbours_there_Å": "Se 2.45, As 2.49, Se 2.53, Se 2.59, Se 2.59, Ge 3.14", "guest_moves_Å": 1.0, "film's_largest_move_Å": 2.5}, {"top_eV": 0.74, "neighbours_at_the_top_Å": "Se 2.51, Se 2.55, Se 2.57, Se 2.58, Ge 3.13", "next_site_eV": 0.26, "neighbours_there_Å": "Se 2.42, As 2.50, Se 2.50, Se 2.53, Se 2.58", "guest_moves_Å": 2.9, "film's_largest_move_Å": 2.2, "lesser_sites_passed": 2}, {"top_eV": 0.73, "neighbours_at_the_top_Å": "Se 2.43, As 2.50, Se 2.61, Se 2.61, Se 2.95, Se 3.08, Ge 3.12", "next_site_eV": 0.29, "neighbours_there_Å": "Se 2.47, Se 2.57, As 2.61, Se 2.62, Se 2.68", "guest_moves_Å": 2.6, "film's_largest_move_Å": 1.0, "lesser_sites_passed": 2}, {"top_eV": 0.77, "top_is": "a site with next to no barrier beside it", "neighbours_at_the_top_Å": "As 2.61, Se 2.61, As 2.71, Se 2.77, Se 2.78, Se 2.78", "next_site_eV": 0.77, "neighbours_there_Å": "As 2.61, Se 2.61, As 2.71, Se 2.77, Se 2.78, Se 2.78", "guest_moves_Å": 1.7, "film's_largest_move_Å": 1.2}], "film's_bonds_changed_at_the_end": {"broken": {"As–Se": 3, "Ge–Se": 1}, "made": {"As–Se": 3, "As–Ge": 1, "Ge–Se": 1}}, "lasting_change_in_the_film_eV": 0.15}}}, "doubts": ["Some of these results are doubtful; see the notes after them."], "notes_on_the_results": {"doubts": ["At the lowest site in cell 1, the guest binds to or undoes a flaw of the cell's own (As with 4 bonds, Se with 1 bonds, Se with 3 bonds), which may hold some of the charge, and may be rarer in a real film.", "At the lowest site in cell 2, the guest binds to or undoes a flaw of the cell's own (Se with 1 bonds, Se with 3 bonds), which may hold some of the charge, and may be rarer in a real film."]}, "run_times": ["further relaxations at one charge, in r²SCAN at the searches' cutoff, in our DFT code, 2 runs (101 atoms): 324 to 338 s each on one H100.", "a stretch of the search for hops, in r²SCAN at the searches' cutoff, in our DFT code, 4 runs (101 atoms): 836 to 2,593 s each on one H100.", "bands that could complete a lower chain, in r²SCAN at the searches' cutoff, in our DFT code, 2 runs (101 atoms): 52 to 79 s each on one H100.", "single points in r²SCAN, with the search for lower states, in our DFT code, 7 runs (100 to 101 atoms): 429 to 2,701 s each on 8 vCPUs (AMD EPYC 9755).", "single points in r²SCAN, then r²SCAN+rVV10, then PBEsol, with the search for lower states, in our DFT code, 5 runs (101 atoms): 677 to 1,333 s each on 8 vCPUs (AMD EPYC 9755).", "single points in HSE06, then DD-PBE0, with the search for lower states, in our DFT code, 5 runs (101 atoms): 46 to 57 s each on one H100.", "relaxations of the film with the guest taken out, in r²SCAN at the searches' cutoff, in our DFT code, 2 runs (100 atoms): 949 to 1,508 s each on 4 vCPUs (AMD EPYC 9755).", "searches for saddles and their ends with a learned potential, and not DFT, 2 runs (101 atoms): 236 to 284 s each on one shared H100.", "saddles from proposed paths, in r²SCAN at the searches' cutoff, in our DFT code (101 atoms): 408 s on one H100."]}